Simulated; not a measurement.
{"material": "amorphous SiO₂/largely crystalline HfO₂ with an oxide layer of 75% Tl and 25% Lu", "family": "dipole layers between amorphous silica and largely crystalline hafnia", "design": {"dopant": "Tl", "codopant": "Lu", "share": 25}, "added_cations_1e14_per_cm2": {"Lu": 1.81, "Tl": 5.44}, "method": "Learned potentials made this structure. NEP89 quenched the two films, and PET-MAD relaxed them, and then, with every mass set to 25 u, melted the middle of the stack at 5000 K, held it at 3200 K for 4.5 ps, cooled it to 1400 K in 9 ps and then to 100 K, and relaxed it. r²SCAN at 500 eV (PAW, Γ point, dipole correction) then relaxed it for up to 12 steps, towards 0.12 eV/Å. Atoms tagged 0 stayed where the potentials put them, and those tagged 2 moved as one body. The undoped stacks' and crystalline oxides' values were calculated beforehand in the DFT code, with the same PAW files. A threshold shift is the vacuum step of a blank, which is the same stack with a layer of HfO₂, less this stack's.", "check_against_measurements": "This method missed its check: for six elements, differences between mean shifts were 0.32 V off, where 0.25 was allowed and predicting no change gives 0.44. That supports a large change's direction, and not its size. The other quantities are unchecked. No measured shift was compared for Lu. No measured shift was compared for Tl.", "limits": "There is no silicon channel, gate metal or fixed charge, and the layer was put at the interface by hand. The potentials have no explicit long-range electrostatics. PET-MAD's energies favour large dipoles more than r²SCAN's do, so it probably exaggerates differences between layers. The slab's free faces can set its gap. The melt's height is fixed by an assumed volume for each oxide, which the added thickness mostly repeats.", "note": "This is one small glass. Its step scatters from glass to glass by 0.6 to 1.2 V, depending on the layer, so only the mean of many is a prediction. A state's shares are as the DFT code divides it among the atoms, and another division would give other shares.", "zero_of_the_shifts": "The blank only adds HfO₂ to HfO₂, which should shift nothing, yet its vacuum step lies 0.26 ± 0.05 V from that of the stack with no layer, for an unknown cause. So the zero of these shifts is unsure by about that much, and those from the blank were mostly more negative than the measured ones.", "threshold_shift_of_all_cells_V": {"mean": -0.872, "standard_error": 0.071, "cells": 125, "mean_from_the_stack_with_no_layer": -0.607}, "r2SCAN": {"vacuum_step_hafnia_less_silica_eV": -0.397, "slab_gap_eV": 3.436, "highest_filled_state_shares": {"O": 0.61, "Si": 0.01, "Hf": 0.03, "Lu": 0.0, "Tl": 0.35}, "lowest_empty_state_shares": {"O": 0.28, "Si": 0.01, "Hf": 0.02, "Lu": 0.0, "Tl": 0.69}, "threshold_shift_V": -1.28, "largest_force_left_eV_per_angstrom": 0.119, "dopants": {"Lu": {"effective_coordination_number": 4.23, "oxygen_bond_angstrom": 2.171, "share_of_its_oxygens_on_Si": 0.88, "share_of_its_oxygens_on_Hf": 0.12}, "Tl": {"effective_coordination_number": 3.98, "oxygen_bond_angstrom": 2.703, "share_of_its_oxygens_on_Si": 0.64, "share_of_its_oxygens_on_Hf": 0.64}}, "Si_O_Si_bridges": 40, "oxygens_on_one_Si": 16, "O_O_bonds": 0}, "structure_from_the_learned_potentials": {"cell_angstrom": [10.5, 10.5, 29.0], "elements": "O O O O Si O O Si Si Si O O Si O O O O Si Si O O O O O Si Si O Si O O O O O Si Si Si O Si Si Si Si O O O O O O Si O O O O O O O O O O Si Si Si O O Si O O Si O O O Si O O O Hf O O Hf O O O Hf O O Hf O Hf Hf O O O O Hf Hf Hf O O O Hf Hf O O O O O O O Hf Hf Hf Hf O O Hf Hf O O O O Hf O O Hf Hf O Hf O Hf O O O Hf O O O O O O Hf O O O O O O O O Lu Tl Tl Tl Tl Lu O Tl O O Tl", "tags": "01001011111001110110111010011010100000000111001001101010000100000110111021211212122221222112111221122222221111111222111112112112121212122222121111111111111111", "positions_angstrom": [[6.782, 2.084, 7.421], [8.183, 8.444, 10.618], [2.41, 1.189, 8.218], [6.141, 0.869, 5.182], [1.459, 5.057, 12.263], [6.708, 7.78, 6.45], [8.384, 7.338, 12.976], [10.152, 2.086, 10.924], [0.001, 5.036, 9.73], [7.469, 8.388, 12.096], [2.824, 5.777, 12.774], [4.824, 8.987, 5.302], [7.979, 6.825, 6.868], [1.797, 3.5, 12.539], [4.579, 6.078, 9.974], [1.354, 5.311, 10.617], [10.348, 5.186, 8.103], [2.26, 0.619, 9.715], [8.34, 7.095, 9.743], [9.706, 1.882, 7.824], [1.105, 1.334, 10.613], [1.924, 9.293, 16.029], [9.603, 6.26, 10.27], [5.014, 4.557, 7.618], [4.834, 2.042, 10.483], [10.426, 5.354, 6.488], [1.465, 5.712, 6.036], [9.786, 6.896, 13.701], [2.035, 9.506, 9.346], [2.702, 5.34, 8.314], [10.064, 3.534, 10.183], [10.083, 3.88, 5.931], [9.493, 2.091, 12.385], [9.359, 0.531, 8.658], [7.016, 2.098, 5.808], [4.957, 0.007, 5.91], [5.346, 5.989, 5.36], [6.513, 0.741, 8.278], [1.21, 9.049, 7.942], [5.143, 7.518, 5.97], [9.977, 2.309, 6.277], [7.096, 6.09, 10.043], [9.608, 9.474, 16.745], [3.545, 0.398, 17.302], [9.336, 6.486, 5.992], [7.905, 10.429, 8.297], [3.617, 0.932, 10.53], [2.366, 6.455, 7.187], [0.948, 1.643, 5.942], [6.001, 7.641, 11.809], [6.035, 1.279, 9.707], [7.331, 5.355, 7.057], [3.697, 2.288, 14.375], [8.602, 1.874, 5.468], [4.218, 3.463, 9.836], [1.222, 7.476, 7.732], [6.362, 3.542, 5.408], [3.753, 7.246, 6.833], [2.174, 0.802, 6.622], [5.841, 6.142, 11.096], [5.979, 4.816, 6.338], [10.334, 9.829, 8.217], [5.356, 10.391, 7.507], [4.13, 4.898, 8.935], [1.809, 9.721, 6.594], [5.603, 5.054, 12.21], [6.939, 1.932, 16.181], [3.577, 0.885, 5.802], [9.179, 0.998, 10.176], [4.736, 2.481, 18.288], [2.705, 9.516, 17.438], [8.545, 7.534, 8.188], [7.672, 5.63, 21.992], [1.848, 6.487, 15.84], [2.42, 6.749, 22.289], [0.262, 8.172, 13.948], [3.715, 5.415, 18.895], [9.422, 1.497, 22.29], [8.038, 7.096, 18.053], [7.67, 8.156, 21.8], [4.566, 9.627, 19.527], [4.17, 4.165, 23.389], [4.162, 2.909, 21.806], [5.92, 8.122, 23.752], [2.42, 1.5, 22.29], [5.997, 7.157, 20.102], [5.922, 6.748, 22.284], [4.169, 9.414, 23.387], [2.423, 5.315, 23.818], [0.454, 7.047, 17.979], [0.225, 1.636, 17.951], [0.667, 8.155, 21.802], [9.256, 0.348, 18.208], [4.072, 2.248, 16.302], [2.229, 5.481, 17.486], [5.923, 5.314, 23.812], [0.668, 2.906, 21.808], [6.181, 1.544, 20.153], [7.624, 3.111, 19.61], [5.921, 1.498, 22.288], [9.421, 2.87, 23.76], [2.418, 8.122, 23.758], [5.92, 0.062, 23.815], [2.421, 0.064, 23.816], [4.17, 0.383, 21.996], [7.67, 2.906, 21.804], [7.973, 4.374, 17.928], [0.361, 8.009, 16.004], [9.388, 5.603, 18.575], [0.478, 2.822, 19.531], [4.211, 3.637, 19.776], [9.498, 9.436, 19.66], [9.38, 4.179, 20.017], [0.67, 9.411, 23.387], [7.671, 9.41, 23.385], [9.421, 0.06, 23.817], [6.067, 4.253, 20.019], [2.406, 2.502, 20.022], [7.828, 1.743, 14.852], [5.508, 0.51, 18.558], [1.666, 9.574, 18.694], [7.671, 0.381, 21.998], [4.152, 7.727, 19.603], [7.74, 8.219, 19.629], [9.42, 8.119, 23.755], [0.628, 8.218, 19.684], [2.309, 7.141, 20.21], [7.672, 4.164, 23.385], [3.547, 8.078, 17.657], [9.42, 5.313, 23.814], [5.926, 3.201, 15.974], [0.671, 4.162, 23.391], [9.436, 6.918, 20.186], [5.92, 2.873, 23.756], [5.817, 0.753, 16.411], [0.671, 0.379, 21.997], [0.673, 5.628, 21.998], [2.419, 2.873, 23.762], [9.423, 6.747, 22.285], [4.162, 8.158, 21.802], [2.933, 3.862, 16.638], [4.17, 5.632, 21.997], [9.283, 1.627, 20.074], [7.203, 9.816, 18.517], [0.653, 4.459, 18.204], [0.07, 5.646, 12.954], [7.748, 1.799, 17.652], [3.994, 3.793, 12.921], [2.999, 7.929, 11.534], [1.545, 1.113, 13.748], [6.082, 5.497, 17.045], [10.101, 3.779, 15.279], [7.502, 1.402, 12.817], [5.43, 2.278, 11.963], [3.722, 7.548, 14.809], [7.322, 9.849, 12.713], [9.479, 6.476, 15.262], [7.328, 8.609, 15.944]]}, "structure_after_r2SCAN": {"cell_angstrom": [10.5, 10.5, 29.0], "elements": "O O O O Si O O Si Si Si O O Si O O O O Si Si O O O O O Si Si O Si O O O O O Si Si Si O Si Si Si Si O O O O O O Si O O O O O O O O O O Si Si Si O O Si O O Si O O O Si O O O Hf O O Hf O O O Hf O O Hf O Hf Hf O O O O Hf Hf Hf O O O Hf Hf O O O O O O O Hf Hf Hf Hf O O Hf Hf O O O O Hf O O Hf Hf O Hf O Hf O O O Hf O O O O O O Hf O O O O O O O O Lu Tl Tl Tl Tl Lu O Tl O O Tl", "tags": "01001011111001110110111010011010100000000111001001101010000100000110111021211212122221222112111221122222221111111222111112112112121212122222121111111111111111", "positions_angstrom": [[6.782, 2.084, 7.421], [8.229, 8.452, 10.62], [2.41, 1.189, 8.218], [6.141, 0.869, 5.182], [1.453, 5.178, 12.222], [6.708, 7.78, 6.45], [8.364, 7.409, 13.016], [10.208, 2.098, 10.894], [-0.008, 5.048, 9.722], [7.474, 8.432, 12.076], [2.827, 5.899, 12.702], [4.824, 8.987, 5.302], [7.979, 6.825, 6.868], [1.794, 3.62, 12.449], [4.53, 6.1, 9.956], [1.32, 5.431, 10.582], [10.348, 5.186, 8.103], [2.287, 0.591, 9.704], [8.315, 7.104, 9.736], [9.706, 1.882, 7.824], [1.129, 1.301, 10.589], [2.04, 9.862, 15.75], [9.498, 6.179, 10.275], [5.014, 4.557, 7.618], [4.834, 2.053, 10.469], [10.426, 5.354, 6.488], [1.465, 5.712, 6.036], [9.83, 7.056, 13.681], [2.061, 9.489, 9.33], [2.702, 5.34, 8.314], [10.143, 3.518, 10.122], [10.083, 3.88, 5.931], [9.559, 2.144, 12.346], [9.359, 0.531, 8.658], [7.016, 2.098, 5.808], [4.957, 0.007, 5.91], [5.346, 5.989, 5.36], [6.513, 0.741, 8.278], [1.21, 9.049, 7.942], [5.143, 7.518, 5.97], [9.977, 2.309, 6.277], [7.008, 6.182, 9.958], [9.758, 9.974, 16.474], [3.574, 0.998, 17.153], [9.336, 6.486, 5.992], [7.905, 10.429, 8.297], [3.642, 0.925, 10.516], [2.366, 6.455, 7.187], [0.948, 1.643, 5.942], [5.996, 7.724, 11.774], [6.048, 1.287, 9.708], [7.331, 5.355, 7.057], [3.658, 2.367, 14.198], [8.602, 1.874, 5.468], [4.205, 3.464, 9.829], [1.222, 7.476, 7.732], [6.362, 3.542, 5.408], [3.753, 7.246, 6.833], [2.174, 0.802, 6.622], [5.792, 6.239, 11.048], [5.979, 4.816, 6.338], [10.334, 9.829, 8.217], [5.356, 10.391, 7.507], [4.13, 4.898, 8.935], [1.809, 9.721, 6.594], [5.641, 5.13, 12.154], [6.98, 2.288, 15.883], [3.577, 0.885, 5.802], [9.188, 1.022, 10.172], [4.902, 3.048, 17.992], [2.795, 10.088, 17.172], [8.545, 7.534, 8.188], [7.768, 6.137, 21.67], [2.121, 7.112, 15.601], [2.516, 7.256, 21.967], [0.263, 8.402, 13.706], [3.817, 5.941, 18.495], [9.518, 2.005, 21.968], [8.084, 7.592, 17.727], [7.766, 8.663, 21.478], [4.679, 10.162, 19.31], [4.266, 4.672, 23.067], [4.258, 3.416, 21.484], [6.016, 8.629, 23.43], [2.516, 2.007, 21.968], [6.081, 7.663, 19.785], [6.018, 7.255, 21.962], [4.265, 9.922, 23.065], [2.519, 5.822, 23.497], [0.575, 7.522, 17.667], [0.266, 2.164, 17.587], [0.763, 8.663, 21.481], [9.324, 0.821, 17.94], [4.142, 2.685, 16.049], [2.326, 5.908, 17.119], [6.019, 5.821, 23.49], [0.764, 3.413, 21.486], [6.292, 2.067, 19.856], [7.69, 3.637, 19.288], [6.017, 2.005, 21.967], [9.517, 3.378, 23.438], [2.514, 8.629, 23.436], [6.016, 0.569, 23.493], [2.517, 0.571, 23.494], [4.266, 0.89, 21.675], [7.766, 3.413, 21.483], [8.021, 4.845, 17.557], [0.524, 8.484, 15.751], [9.45, 6.109, 18.138], [0.545, 3.359, 19.187], [4.323, 4.202, 19.46], [9.596, 9.912, 19.362], [9.462, 4.708, 19.623], [0.766, 9.918, 23.066], [7.767, 9.917, 23.064], [9.517, 0.568, 23.495], [6.176, 4.792, 19.751], [2.49, 3.141, 19.619], [7.906, 1.91, 14.631], [5.603, 1.013, 18.311], [1.745, 10.052, 18.411], [7.767, 0.888, 21.676], [4.257, 8.262, 19.295], [7.833, 8.693, 19.324], [9.516, 8.626, 23.433], [0.712, 8.674, 19.379], [2.42, 7.638, 19.886], [7.768, 4.671, 23.063], [3.767, 8.741, 17.338], [9.516, 5.82, 23.492], [5.998, 3.554, 15.539], [0.767, 4.67, 23.07], [9.527, 7.389, 19.832], [6.015, 3.38, 23.435], [5.846, 1.146, 16.186], [0.767, 0.886, 21.675], [0.769, 6.135, 21.677], [2.515, 3.38, 23.44], [9.518, 7.254, 21.964], [4.258, 8.665, 21.481], [3.027, 4.342, 16.199], [4.266, 6.139, 21.676], [9.386, 2.135, 19.749], [7.311, 10.323, 18.244], [0.706, 4.918, 17.784], [0.102, 5.8, 12.948], [7.808, 2.266, 17.339], [3.991, 3.937, 12.818], [2.708, 8.161, 11.87], [1.594, 1.144, 13.582], [6.222, 5.916, 16.536], [10.254, 3.568, 15.372], [7.527, 1.488, 12.619], [5.447, 2.341, 11.923], [4.114, 8.184, 14.811], [7.335, 9.917, 12.645], [9.67, 6.815, 15.295], [7.486, 9.147, 15.66]]}, "run_times": ["melt and quench of 2 cells with the learned potential PET-MAD, 64 runs (158 atoms): 1,978 to 5,809 s each on 4 vCPUs (AMD EPYC, Intel Xeon).", "r²SCAN relaxation, 126 runs (158 atoms): 113 to 1,008 s each on 16 vCPUs (AMD EPYC, Intel Xeon).", "HSE06 single point, 3 runs (158 atoms): 393 to 486 s each on 16 vCPUs (AMD EPYC)."]}